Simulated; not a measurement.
{"formula": "Mg2MoPt9", "space_group": "P4/mmm", "property": "Bader charges", "method": {"name": "r²SCAN, with Bader's analysis of the density", "program": "our DFT code", "known_error": "In our tests on over 100 crystals, our DFT code's and VASP's mean charges of an element differed by 0.01 e in the median, and by about 0.3 e at most, in perchlorates, where our DFT code's match a calculation with all the electrons."}, "notes": ["Sites are numbered by element in the order of the structure's list, and are given only where an element's atoms differ by 0.05 e or more.", "A Bader charge is not an oxidation state: in a salt it's usually smaller, and in an alloy it also counts how the atoms share the space.", "Our own script averages the atoms' charges, and gives any maximum of the density on a bond between two like atoms of a non-metal or metalloid to those atoms.", "Electrons between the atoms, as in an electride, count as an atom's unless the density has a maximum there.", "The values leave out spin–orbit coupling."], "caution": "The crystal's structure or ground state is in some doubt; see the notes after the results.", "values": {"mean_charges_e": {"Mg": 1.66, "Mo": 1.3, "Pt": -0.51}, "charges_of_unlike_sites_e": {"Pt1": -0.39, "Pt2": -0.57, "Pt3": -0.58, "Pt4": -0.48}, "mean_basin_volumes_Å3": {"Mg": 5.0, "Mo": 12.0, "Pt": 17.8}}, "structure": {"cell": {"a": 3.929, "c": 11.79}, "sites": [["Mg", "2g", 0, 0, 0.338], ["Mo", "1a", 0, 0, 0], ["Pt", "1c", 0.5, 0.5, 0], ["Pt", "2e", 0, 0.5, 0.5], ["Pt", "2h", 0.5, 0.5, 0.3329], ["Pt", "4i", 0, 0.5, 0.163]], "relaxed_in": "r²SCAN", "starting_structure": "a calculated one from the Alexandria database"}, "ground_state": {"method": "r²SCAN", "program": "our DFT code", "energy_above_hull_meV_per_atom": 0, "magnetic_order": "ferromagnetic", "kind_of_order_is_decided_in_this_method": false}, "notes_on_the_results": {"notes": ["The remaining notes are on the crystal's structure and ground state.", "The magnetic order is undecided, since the lowest states are too close to rank with confidence. DFT often gives a metal weak moments that the real one lacks, so this one's may not be real."]}, "run_times": {"this_property": ["Our DFT code, r²SCAN single point with Bader charges (12 atoms, 648 k-points, spin-polarised): 46 s on 16 vCPUs (AMD EPYC)."]}}